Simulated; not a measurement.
{"formula": "Ba(BF4)2", "space_group": "R-3m", "property": "refractive index and optical absorption", "method": {"name": "r²SCAN by independent particles, moved to HSE06's gap, without excitons, local fields, phonons or spin–orbit coupling", "program": "dft", "known_error": "In our tests on 54 crystals with direct gaps over 1.2 eV, it missed the refractive index measured below the gap by 3% on average, while Abbe numbers were about a quarter too high, and absorption near the edge was often only half the measured."}, "notes": ["The onsets rest on HSE06's gap, which is too narrow in such halides, and leave out excitons, which lower a real edge and so take back part of that error. In our tests on five, that gap lay from 1.5 eV under the measured edge of absorption to 0.3 above it.", "The remaining notes are on the crystal's structure and ground state.", "The gap of a halide in r²SCAN is typically 25 to 35% too narrow, by our tests."], "caution": "The crystal's structure or ground state is in some doubt; see the notes after the results.", "values": {"refractive_index_at_long_wavelengths": 1.41, "electronic_permittivity": 1.99, "refractive_index_at_589_nm": 1.41, "refractive_index_at_589_nm_by_polarisation": {"across c": 1.41, "along c": 1.42}, "birefringence_at_long_wavelengths": 0.004, "birefringence_at_589_nm": 0.004, "abbe_number": 130, "onset_of_direct_absorption_at_1_per_μm_eV": 11.47, "onset_above_band_gap_eV": 0.48, "onset_of_direct_absorption_at_10_per_μm_eV": 11.56, "direct_absorption_at_589_nm_per_μm": 0, "efficiency_of_an_ideal_solar_cell_0.5_μm_thick_by_direct_absorption_percent": 0.0}, "structure": {"cell": {"a": 5.208, "c": 17.874}, "sites": [["Ba", "3a", 0, 0, 0], ["B", "6c", 0, 0, 0.2298], ["F", "6c", 0, 0, 0.1525], ["F", "18h", 0.1456, 0.8544, 0.2581]], "relaxed_in": "r²SCAN", "starting_structure": "a calculated one from the Alexandria database"}, "ground_state": {"method": "r²SCAN", "program": "dft", "energy_above_hull_meV_per_atom": 14, "magnetic_order": "none"}, "notes_on_the_results": {"notes": ["Every transition is moved up by 1.40 eV, which makes the least direct gap 11.10 eV, as in HSE06. The band gap in HSE06 is 10.99 eV, and without phonons nothing is absorbed between the two.", "The transition across r²SCAN's least direct gap, at Γ, is weak: its Kane energy 2|p|²/m is 0.04 eV, as a mean over polarisations (0.06 across c and 0.00 along c). That is summed over the 2 transitions within about 0.03 eV of the lowest. The first transition at that point whose mean Kane energy is 1 eV or more lies 0.56 eV higher.", "Direct absorption that is under 1 per μm, but can still matter in a thick piece, begins at the least direct gap of 11.10 eV.", "The polarisations' onsets lie close together: their spread, from where one reaches 1 per μm to where all do, is 0.04 eV.", "Up to 18 eV, the mean ε₂, smoothed by 0.1 eV, has peaks of 1.7 at 12.1 eV, 1.8 at 13.2 eV and 1.5 at 16.3 eV.", "The remaining notes are on the crystal's structure and ground state.", "The crystal's relaxation began in space group C2/m with 11 atoms in the primitive cell, and ended within 0.03 Å of the higher symmetry of space group R-3m.", "The crystal lies 14 meV per atom above another structure of this formula, a measured one (COD 2016138) in space group C2/m."]}, "run_times": {"this_property": ["HSE06 single point with band energies (11 atoms, 36 k-points, bands at 4 k-points): 14 s on 16 vCPUs (AMD EPYC).", "r²SCAN single point with independent-particle optics, 2 runs (11 atoms, 135 k-points): 12 s (1 k-point for the optics, 35 empty bands) and 4.9 min (48 empty bands, k·p interpolation between the k-points) on 4 vCPUs (AMD EPYC).", "Together these used 24 vCPU-minutes."]}}